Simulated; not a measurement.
{"formula": "SrZr(AsO4)2", "space_group": "P-3m1", "property": "phonon spectrum", "method": {"name": "harmonic phonons by finite displacements in r²SCAN", "program": "Our DFT code for the forces and phonopy 4.13 for the interpolation, with our own scripts for the force constants and sums", "known_error": "In our tests of r²SCAN, 11 of 136 crystals with a measured structure had an imaginary mode, and in 7 crystals whose lowest mode was at 20i to 73i cm⁻¹, VASP's lay within 9 cm⁻¹ of it."}, "notes": ["The force constants are from frozen waves at 4 distinct wavevectors, on a superlattice that is at least 10 Å across.", "The LO–TO splitting is from Born charges and ε∞ found by perturbation theory in our DFT code with r²SCAN.", "The zone's boundary is listed only where a wave doubles the cell.", "The dispersion's lines are in the reciprocal axes of the conventional cell, and run from Γ up to the wave that doubles the primitive cell. A point with * is interpolated, which is least sure for the lowest branches, and can make a real mode imaginary. At ζ = 0 the longitudinal modes have their shift for that direction.", "A negative frequency is an imaginary one.", "The remaining notes are on the crystal's structure and ground state.", "The gap in r²SCAN is typically 20 to 30% too narrow, by our tests."], "caution": "Some of these results are doubtful; see the notes after them.", "structure": {"cell": {"a": 5.471, "c": 7.047}, "sites": [["Sr", "1a", 0, 0, 0], ["Zr", "1b", 0, 0, 0.5], ["As", "2d", "1/3", "2/3", 0.225], ["O", "2d", "1/3", "2/3", 0.9912], ["O", "6i", 0.1668, 0.8332, 0.3112]], "relaxed_in": "r²SCAN", "starting_structure": "a calculated one from the Alexandria database"}, "values": {"has_imaginary_modes": true, "most_imaginary_frequency_cm-1": -89, "most_imaginary_at": "A", "highest_frequency_cm-1": 1009, "optical_frequencies_at_gamma_cm-1": [-65, -65, 22, 86, 86, 108, 131, 131, 150, 188, 188, 204, 229, 229, 298, 298, 327, 339, 339, 348, 394, 394, 401, 401, 440, 787, 787, 815, 815, 893, 903, 925, 994], "frequencies_at_zone_boundary_cm-1": {"A": [-89, -89, 21, 59, 59, 85, 100, 100, 108, 128, 128, 160, 177, 177, 200, 243, 243, 296, 296, 331, 339, 339, 380, 380, 412, 412, 440, 457, 787, 787, 815, 815, 902, 922, 980, 1000], "L": [-64, 28, 68, 88, 97, 102, 106, 144, 159, 167, 175, 181, 182, 208, 226, 229, 240, 266, 268, 307, 313, 330, 376, 389, 401, 407, 416, 462, 789, 819, 840, 892, 900, 916, 918, 1004], "M": [-40, -28, 14, 52, 68, 120, 130, 134, 153, 162, 166, 187, 197, 228, 229, 229, 230, 267, 272, 309, 315, 326, 378, 388, 392, 423, 433, 436, 789, 819, 836, 897, 901, 915, 922, 1009]}, "dispersion_cm-1": {"(ζ, 0, 0)": {"ζ = 0": [-65, 0, 0, 0, 22, 31, 86, 86, 108, 131, 137, 150, 188, 188, 204, 229, 283, 298, 327, 339, 339, 339, 348, 394, 394, 401, 411, 440, 787, 815, 815, 893, 903, 925, 948, 994], "ζ = 1/4*": [-55, 25, 37, 48, 65, 93, 117, 123, 127, 144, 156, 165, 181, 189, 197, 238, 277, 286, 292, 319, 327, 332, 365, 380, 405, 418, 420, 440, 788, 817, 826, 894, 903, 921, 932, 1004], "ζ = 1/2": [-40, -28, 14, 52, 68, 120, 130, 134, 153, 162, 166, 187, 197, 228, 229, 229, 230, 267, 272, 309, 315, 326, 378, 388, 392, 423, 433, 436, 789, 819, 836, 897, 901, 915, 922, 1009]}, "(ζ, ζ, 0)": {"ζ = 0": [-65, 0, 0, 0, 22, 31, 86, 86, 108, 131, 137, 150, 188, 188, 204, 229, 283, 298, 327, 339, 339, 339, 348, 394, 394, 401, 411, 440, 787, 815, 815, 893, 903, 925, 948, 994], "ζ = 1/3*": [-54, -29, -29, 119, 119, 127, 129, 129, 140, 179, 179, 187, 200, 200, 210, 227, 256, 256, 268, 301, 301, 330, 380, 380, 412, 423, 433, 433, 804, 804, 842, 899, 899, 917, 917, 1006], "ζ = 1/2": [-40, -28, 14, 52, 68, 120, 130, 134, 153, 162, 166, 187, 197, 228, 229, 229, 230, 267, 272, 309, 315, 326, 378, 388, 392, 423, 433, 436, 789, 819, 836, 897, 901, 915, 922, 1009]}, "(0, 0, ζ)": {"ζ = 0": [-65, -65, 0, 0, 0, 22, 86, 86, 108, 131, 131, 179, 188, 188, 204, 229, 229, 298, 298, 334, 339, 339, 394, 394, 401, 401, 440, 454, 787, 787, 815, 815, 903, 918, 990, 994], "ζ = 1/4*": [-79, -79, 22, 38, 38, 56, 98, 98, 108, 128, 128, 172, 182, 182, 202, 236, 236, 297, 297, 333, 339, 339, 385, 385, 408, 408, 440, 456, 787, 787, 815, 815, 902, 920, 984, 998], "ζ = 1/2": [-89, -89, 21, 59, 59, 85, 100, 100, 108, 128, 128, 160, 177, 177, 200, 243, 243, 296, 296, 331, 339, 339, 380, 380, 412, 412, 440, 457, 787, 787, 815, 815, 902, 922, 980, 1000]}}, "density_of_states": {"bin_width_cm-1": 100, "percent_of_modes": [11, 24, 14, 15, 10, 0, 0, 3, 9, 8, 3], "percent_imaginary": 3.9}, "mean_frequency_cm-1": null, "zero_point_energy_meV_per_atom": null, "vibrational_entropy_J_per_K_mol_atoms": null, "isochoric_heat_capacity_J_per_K_mol_atoms": null}, "ground_state": {"method": "r²SCAN", "program": "our DFT code", "energy_above_hull_meV_per_atom": 46, "magnetic_order": "none"}, "notes_on_the_results": {"notes": ["There are imaginary modes at 4 of the 4 wavevectors that were calculated. The lowest calculated mode is 89i cm⁻¹ at A. It has 57% of its kinetic energy on O and 41% on Sr, and moves the atoms mostly perpendicular to c. O moves furthest. So the crystal would distort at 0 K, unless zero-point motion prevents it. Heat can make such a structure stable, which harmonic phonons can't show.", "The optical frequencies at Γ are without the shift of the longitudinal modes, which takes none above the highest.", "The sums over the modes don't count as values, since they need every mode to be real. With every imaginary mode, which is 3.9% of all, taken as a real one of the same size, the sums over the zone give a mean frequency of 372 cm⁻¹, a zero-point energy of 69.2 meV per atom, and at 298 K an entropy of 23.6 and a heat capacity of 18.7 J/(K·mol of atoms). The lowest gap in the spectrum runs from 465 to 787 cm⁻¹.", "The remaining notes are on the crystal's structure and ground state.", "The crystal's relaxation began in space group P-3 with 12 atoms in the primitive cell, and ended within 0.03 Å of the higher symmetry of space group P-3m1."]}, "run_times": {"this_property": ["Our DFT code, r²SCAN single point, 13 runs (12 atoms, 72 k-points): 13 to 28 s each on 4 vCPUs (Intel Xeon), summing to 4.8 min.", "Our DFT code, r²SCAN single point, 29 runs (24 atoms, 36 k-points): 8 to 21 s each on 16 vCPUs (Intel Xeon), summing to 7.4 min.", "Our DFT code, r²SCAN DFPT permittivity and Born charges with their ground state (12 atoms, 72 k-points, further k-points of its own for the field's response): 24 s on 16 vCPUs (Intel Xeon).", "phonopy, phonon spectrum and thermal properties from given force constants (12 atoms): 4 s on 4 vCPUs (AMD EPYC).", "phonopy, phonon density of states from given force constants (12 atoms): 3 s on 4 vCPUs (AMD EPYC).", "phonopy, phonon dispersion from given force constants (12 atoms): 2 s on 4 vCPUs (AMD EPYC).", "Together these used 2.4 vCPU-hours."]}}